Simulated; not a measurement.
{"material": "amorphous Si₆₈Al₃₂ oxynitride with 68% N", "nominal_atomic_percent": {"Al": 13.48, "N": 39.35, "O": 18.52, "Si": 28.65}, "how_its_cells_were_made": "The learned potential PET-MAD-S 1.6 cooled 6 melts of about 101 atoms (starting temperature 3600 to 4300 K) at 80 to 94 K/ps, with its pressure corrected to DFT's, to 45% of their starting temperature, and then to 300 K in a few ps. VASP, in r²SCAN+rVV10 without spin, then relaxed each glass's atoms and volume at 0 K. Springs kept the hot anions from pairing. So fast a quench leaves more disorder than a real glass has, and the composition may really crystallise or unmix.", "cell": "Number 6 of 6. One cell's values scatter about the glass's.", "atoms_in_the_cell": {"Al": 14, "N": 40, "O": 19, "Si": 29}, "structure": {"method": "A learned potential's quench, last relaxed in r²SCAN+rVV10 by our DFT code.", "cubic_cell_side_angstrom": 10.521, "positions_angstrom": {"Al": [[4.91, 1.34, 0.86], [9.63, 6.63, 5.1], [9.49, 9.5, 10.22], [6.84, 5.02, 4.55], [0.28, 3.45, 0.36], [3.19, 1.08, 6.61], [6.65, 5.46, 7.59], [4.02, 4.65, 5.98], [8.79, 0.2, 8.05], [3.27, 9.71, 0.44], [4.46, 8.98, 4.94], [8.76, 8.25, 7.01], [2.78, 7.87, 3.05], [2.32, 1.53, 9.11]], "N": [[4.16, 2.41, 2.19], [5.85, 7.24, 1.27], [1.72, 0.26, 7.69], [8.85, 8.38, 4.92], [8.65, 2.75, 9.55], [9.78, 1.5, 7.24], [8.14, 5.29, 8.53], [1.65, 6.33, 10.24], [5.91, 1.78, 9.88], [10.04, 7.94, 0.69], [1.96, 3.72, 0.93], [0.08, 5.51, 4.01], [9.84, 5.0, 0.12], [4.9, 10.09, 1.22], [4.6, 3.02, 5.07], [4.1, 5.33, 0.02], [2.68, 5.88, 5.32], [3.83, 8.11, 10.06], [3.73, 2.02, 8.07], [2.44, 3.79, 3.78], [2.36, 6.18, 2.42], [5.4, 6.48, 8.73], [9.94, 6.83, 6.89], [1.81, 1.71, 5.59], [6.27, 1.52, 6.98], [1.36, 1.56, 2.7], [9.9, 9.21, 8.33], [4.62, 8.09, 3.26], [7.35, 1.63, 1.61], [8.13, 0.06, 9.74], [2.04, 7.86, 7.66], [2.91, 1.06, 0.26], [6.94, 6.76, 3.84], [5.14, 4.96, 3.33], [10.43, 10.47, 1.0], [4.57, 0.18, 5.7], [9.21, 0.48, 3.43], [8.57, 4.97, 5.68], [7.08, 9.4, 2.83], [8.03, 3.92, 3.44]], "O": [[9.7, 2.65, 1.63], [2.17, 8.94, 1.73], [4.39, 7.68, 6.4], [5.65, 3.93, 8.44], [0.73, 2.44, 9.4], [10.34, 4.11, 7.68], [6.63, 1.25, 4.2], [3.4, 4.92, 7.67], [7.42, 4.2, 0.76], [1.62, 9.08, 9.73], [0.17, 10.08, 5.6], [10.38, 2.91, 4.48], [2.62, 8.46, 4.87], [7.08, 7.34, 7.13], [5.78, 5.17, 6.08], [7.81, 9.89, 6.9], [5.54, 9.35, 7.94], [6.25, 9.06, 5.31], [0.3, 8.81, 3.26]], "Si": [[9.32, 5.32, 7.26], [9.86, 9.63, 4.3], [2.57, 2.2, 1.55], [0.04, 6.46, 0.19], [2.4, 7.62, 9.37], [4.18, 3.55, 3.45], [1.08, 9.26, 8.14], [9.95, 2.69, 8.37], [8.0, 3.21, 1.95], [9.45, 4.23, 4.36], [7.52, 1.49, 10.29], [5.56, 7.78, 7.6], [7.52, 0.55, 3.0], [0.51, 9.02, 1.64], [5.37, 2.2, 8.34], [5.65, 8.88, 1.99], [5.55, 6.53, 2.88], [7.3, 8.33, 4.21], [10.3, 1.13, 2.2], [4.92, 6.88, 10.43], [2.57, 5.32, 0.89], [1.81, 5.36, 3.89], [6.18, 10.26, 6.7], [0.63, 0.89, 6.45], [4.41, 4.97, 8.89], [5.54, 1.67, 5.35], [1.42, 2.5, 4.17], [8.37, 4.42, 9.95], [2.71, 7.34, 6.15]]}}, "density": {"method": "The volume that VASP's r²SCAN+rVV10 gave after the learned potential's quench.", "known_error": "It was 4% from the measured density (root mean square) in 45 oxide glasses and dense films.", "g_per_cm3": 2.93}, "thermal_conductivity": {"method": "Calculated by the harmonic theory of Allen and Feldman, in r²SCAN+rVV10 without spin, by our plane-wave PAW DFT code. That relaxed the cell's atoms again at its volume, to 0.003 eV/Å, and found its force constants by perturbation theory, at 500 eV and Γ. They were interpolated to 4×4×4 wavevectors, with the long-ranged forces of the Born charges. A mode's diffusivity sums its couplings to the others by the heat flux, and we gave that sum's delta function a Gaussian's standard deviation of 1.7 meV, which is four spacings of the lower half of the modes. The modes have Bose–Einstein statistics, and the structure is frozen at every temperature. Anharmonicity, the long free paths of sound waves, any electrons' heat and a film's interfaces are left out.", "known_error": "It usually reads low, and it failed its check on films. For about 55 bulk oxide glasses at room temperature, it gave a median 0.8 of the measured value, and 0.65 to 1.1 for eight in ten. About a quarter of those were measured as diffusivities, which we multiplied by our own heat capacities. For 19 oxide and nitride films the median was 0.8 too, but that range was 0.5 to 1.6, and it predicted the changes between one laboratory's films no better than assuming none. In–Zn and In–Ga–Zn oxides read 0.45 to 0.75, and no oxide of Hf or Zr could be checked. Other temperatures are nearly unchecked, and the cold values can be much lower still, as Si₃N₄'s was at 100 K.", "cautions": ["Some of these results are doubtful; see the notes after them."], "at_300_k_w_per_m_k": 1.28, "along_x_y_and_z_at_300_k_w_per_m_k": [1.17, 1.34, 1.32], "by_temperature_w_per_m_k": {"100 K": 0.482, "150 K": 0.768, "200 K": 0.988, "250 K": 1.15, "300 K": 1.28, "400 K": 1.45, "500 K": 1.55, "600 K": 1.62}, "notes_on_the_results": {"cautions": ["In this cell, halving or doubling the Gaussian changes the value at 100 K by 18%."]}}, "dielectric_response": {"method": "Perturbation theory in r²SCAN+rVV10 by our DFT code, on a shifted 2×2×2 mesh, with the ions' part from the harmonic modes at Γ. One soft mode can dominate that part in a cell.", "known_error": "These weren't themselves checked against measurements. In 356 oxide cells both constants were a median 2% above those of a method in VASP, whose static constant erred by about 25% against measured oxides. That one was 1.6 to 1.8 times too high for five of nine films with much La or Zr, and only 0.4 to 0.6 of the four highest measured constants, those of Nb₂O₅, SrTa₂O₆, LaLuO₃ and a bismuth borate.", "electronic_dielectric_constant": 3.55, "static_dielectric_constant": 7.71, "mean_born_charges_e": {"Al": 2.78, "N": -2.34, "O": -2.0, "Si": 3.2}}, "run_times": ["r²SCAN+rVV10 relaxation, perturbation theory with a field and Allen–Feldman sums in our DFT code (102 atoms): 334 s on 16 vCPUs (AMD EPYC)."]}